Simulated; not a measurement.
{"formula": "LaCoAs2", "space_group": "P4/nmm", "property": "orbital make-up of the electronic states", "method": {"name": "r²SCAN, with Löwdin's projections of the states", "program": "our DFT code", "known_error": "In our tests on 61 crystals, our DFT code and VASP agreed within 0.05 eV on a centre and 1 point on a share nine times in ten, but another choice of orbitals often changes a share by 10 to 60% of itself, and typically moves a centre by 0.1 eV, or by 0.3 for an early metal's d and 0.7 for a metal's p."}, "notes": ["Our DFT code projects the states on free atoms' orbitals, made orthogonal by Löwdin's method, and our own script averages over energy, so counts and shares are approximate.", "A shell's centre is the mean energy of the middle 80% of its filled states, over all its element's atoms, and its marks are the means around their 10% and 90% points. Its count includes its share of the bonds, so a formally empty shell has one too.", "Energies are from the Fermi level, and states are counted down to −12 eV, or −17 for La 5d, As 4s and As 4p. A shell may have gaps between its marks, so its centre is a mean and needn't be a level. Weight in a distant band can pull a mark far out, and the centre too.", "Densities of states are of both spins, and are converged to about 5%, except beside narrow peaks and in dips. Those at the Fermi level are averaged over about 0.1 eV, so beside a steep edge they take in its tail.", "The rest of the states lies in shells that aren't named, such as most elements' outer s, or in no orbital, as between the atoms. Most metals' empty p shells aren't projected on, so their neighbours' counts and shares take in part of that weight.", "The d shell of La is wide enough to take in part of the neighbours' states, so its weight in the filled states and at the Fermi level can be too high.", "The f shell of La is empty in the free atom, so its count is mixed in from other states, and its weight in the filled states and at the Fermi level depends much on the projection.", "The remaining notes are on the crystal's structure and ground state.", "r²SCAN puts the magnetic metals Cr, Fe and Co too low in energy beside many of their compounds, so one that has been made can seem unstable, most of all where that element is among its competing phases.", "r²SCAN can give a metal moments that are too large, or that the real one lacks, and can choose the wrong order."], "caution": "The crystal's structure or ground state is in some doubt; see the notes after the results.", "structure": {"origin_choice": 2, "cell": {"a": 3.975, "c": 10.269}, "sites": [["La", "2c", 0.25, 0.25, 0.2613], ["Co", "2a", 0.75, 0.25, 0], ["As", "2b", 0.75, 0.25, 0.5], ["As", "2c", 0.25, 0.25, 0.8766]], "relaxed_in": "r²SCAN", "starting_structure": "a calculated one from the Alexandria database"}, "values": {"filled_shells": {"La 5d": {"electrons_per_atom": 2.2, "centre_eV": null, "lower_mark_eV": null, "upper_mark_eV": -0.4}, "La 4f": {"electrons_per_atom": 0.2, "centre_eV": -1.88, "lower_mark_eV": -5.7, "upper_mark_eV": -0.2}, "Co 3d": {"electrons_per_atom": 7.9, "centre_eV": -2.03, "lower_mark_eV": -4.1, "upper_mark_eV": -0.6}, "As 4s": {"electrons_per_atom": 1.6, "centre_eV": -11.13, "lower_mark_eV": -12.4, "upper_mark_eV": -6.8}, "As 4p": {"electrons_per_atom": 3.5, "centre_eV": -3.42, "lower_mark_eV": -5.8, "upper_mark_eV": -1.2}}, "states_at_the_fermi_level_per_eV_per_atom": 0.52, "mean_states_per_eV_per_atom_in_ranges_from_the_fermi_level": {"−1.5 to 0 eV": 0.82, "−0.3 to 0 eV": 0.56, "0 to 0.3 eV": 0.47, "0 to 1.5 eV": 0.49}, "shares_at_the_fermi_level_percent": {"Co 3d": 41, "La 5d": 24, "As 4p": 23, "La 4f": 5, "As 4s": 2, "the rest": 5}, "states_at_the_fermi_level_per_eV_per_atom_of_its_element": {"La 5d": 0.5, "La 4f": 0.1, "Co 3d": 0.85, "As 4s": 0.022, "As 4p": 0.24}}, "ground_state": {"method": "r²SCAN", "program": "our DFT code", "energy_above_hull_meV_per_atom": 111, "magnetic_order": "antiferromagnetic"}, "notes_on_the_results": {"notes": ["Part of La 5d lies far down, among the s bands, which pull its lower mark down to −9.6 eV, and can pull its centre too, which comes out at −2.92 eV, so neither is given as a value.", "Within 1.5 eV of the Fermi level the density of states, per eV and atom and averaged over about 0.1 eV, is highest (1.26) at the lower end of that range. Within 1.5 eV of the Fermi level it is lowest (0.33) at +1.45 eV.", "The remaining notes are on the crystal's structure and ground state.", "In its magnetic order, a distortion strains the crystal by up to 0.9%, which is averaged out in the structure that is given."]}, "run_times": {"this_property": ["Our DFT code, r²SCAN single point with density of states (32 atoms, 7×7×7 k-mesh, 12×12×12 k-mesh for the density of states, spin-polarised): 21 min on 16 vCPUs (Intel Xeon)."]}}